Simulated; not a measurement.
{"formula": "Sr2GeSe4", "space_group": "Ama2", "property": "phonon spectrum", "method": {"name": "harmonic phonons by finite displacements in r²SCAN+rVV10", "program": "The DFT code for the forces and phonopy 4.13 for the dynamical matrices, with our own scripts for the force constants, their interpolation and the sums", "known_error": "In our tests of r²SCAN on insulators without moments, the highest optical frequency at Γ, without any longitudinal shift, was typically 1.3% from the measured one (91 crystals) and the entropy at 298 K 1.2% (62), with nine in ten within about 6 and 4%, but one soft polar mode was 30% too low. Those tests had phonopy's usual interpolation, and not this one, which hasn't been tested against measurement. It's least sure for the softest sound waves, which it can make too stiff or too soft, and so for the displacements, above all in layers, chains or molecules."}, "notes": ["The force constants are from frozen waves at 6 distinct wavevectors, on a superlattice that is at least 12 Å across.", "The LO–TO splitting is from Born charges and ε∞ found by perturbation theory with r²SCAN.", "The optical frequencies at Γ are without the shift of the longitudinal modes.", "The sums over the modes are given whether or not the crystal survives to each temperature, and leave out anharmonicity and thermal expansion.", "An instability between the calculated wavevectors could be missed, as could a weak one to a uniform strain.", "The Debye temperature is that of a Debye spectrum with the same mean frequency, and can lie far from the usual one, which rests on the sound waves.", "Wavevectors q are in the reciprocal axes of the conventional cell. After ≡ comes the shortest equivalent one.", "The remaining notes are on the crystal's structure and ground state.", "The gap in r²SCAN+rVV10 is typically 20 to 30% too narrow, by our tests."], "values": {"has_imaginary_modes": false, "highest_frequency_cm-1": 293, "optical_frequencies_at_gamma_cm-1": [39, 49, 50, 51, 59, 65, 70, 78, 84, 85, 94, 98, 103, 105, 110, 117, 117, 121, 128, 128, 131, 132, 134, 138, 139, 143, 152, 153, 180, 184, 191, 202, 206, 262, 263, 273, 279, 283, 286], "highest_longitudinal_frequency_at_gamma_cm-1": 293, "frequencies_at_zone_boundary_cm-1": {"q = (0, 1/2, 1/2)": [27, 31, 40, 49, 50, 59, 59, 68, 72, 78, 81, 82, 85, 90, 92, 103, 104, 111, 111, 116, 118, 118, 124, 127, 136, 138, 139, 145, 155, 156, 164, 178, 187, 190, 203, 204, 267, 269, 279, 281, 283, 290], "q = (1/2, 1/2, 1/2)": [29, 37, 44, 46, 51, 59, 59, 65, 68, 77, 80, 84, 88, 93, 97, 100, 108, 108, 110, 113, 119, 123, 124, 129, 131, 133, 141, 143, 152, 156, 174, 174, 185, 191, 204, 204, 266, 268, 278, 282, 285, 287], "q = (1/2, 0, 0)": [30, 30, 32, 32, 43, 43, 62, 62, 70, 70, 72, 72, 85, 85, 106, 106, 111, 111, 114, 114, 125, 125, 131, 131, 133, 133, 137, 137, 143, 143, 178, 178, 193, 193, 204, 204, 262, 262, 280, 280, 288, 288], "q = (0, 0, 1) ≡ (0, 1, 0)": [34, 34, 41, 52, 59, 62, 67, 68, 74, 74, 78, 82, 88, 89, 97, 99, 107, 108, 111, 119, 121, 122, 126, 129, 140, 140, 141, 141, 144, 158, 160, 178, 183, 187, 203, 204, 275, 276, 276, 284, 287, 288], "q = (1/2, 0, 1) ≡ (1/2, 1, 0)": [38, 38, 49, 49, 54, 54, 67, 67, 72, 72, 83, 83, 88, 88, 103, 103, 106, 106, 111, 111, 121, 121, 132, 132, 138, 138, 142, 142, 149, 149, 170, 170, 186, 186, 204, 204, 276, 276, 283, 283, 286, 286]}, "dispersion_cm-1": {"(ζ, 0, 0)": {"ζ = 0": [0, 0, 0, 39, 50, 51, 55, 59, 65, 70, 78, 84, 85, 94, 99, 105, 108, 110, 117, 117, 121, 128, 129, 132, 133, 134, 138, 139, 143, 152, 153, 184, 191, 199, 202, 206, 262, 263, 279, 283, 286, 290], "ζ = 1/4*": [16, 17, 26, 38, 43, 49, 58, 59, 66, 69, 78, 80, 82, 91, 104, 107, 108, 109, 115, 117, 122, 128, 129, 132, 133, 134, 135, 139, 143, 145, 166, 183, 192, 197, 202, 205, 262, 263, 279, 281, 287, 289], "ζ = 1/2": [30, 30, 32, 32, 43, 43, 62, 62, 70, 70, 72, 72, 85, 85, 106, 106, 111, 111, 114, 114, 125, 125, 131, 131, 133, 133, 137, 137, 143, 143, 178, 178, 193, 193, 204, 204, 262, 262, 280, 280, 288, 288]}, "(0, ζ, 0)": {"ζ = 0": [0, 0, 0, 39, 49, 50, 51, 59, 65, 74, 78, 84, 85, 98, 103, 103, 105, 110, 117, 118, 125, 128, 128, 131, 134, 136, 139, 143, 143, 152, 159, 180, 184, 197, 202, 206, 262, 273, 275, 279, 285, 286], "ζ = 1/2*": [30, 30, 33, 45, 49, 54, 58, 59, 65, 71, 77, 86, 88, 97, 101, 107, 108, 111, 113, 114, 119, 126, 126, 131, 135, 139, 140, 143, 148, 154, 156, 179, 183, 192, 203, 206, 269, 275, 276, 281, 286, 286], "ζ = 1": [34, 34, 41, 52, 59, 62, 67, 68, 74, 74, 78, 82, 88, 89, 97, 99, 107, 108, 111, 119, 121, 122, 126, 129, 140, 140, 141, 141, 144, 158, 160, 178, 183, 187, 203, 204, 275, 276, 276, 284, 287, 288]}, "(0, 0, ζ)": {"ζ = 0": [0, 0, 0, 39, 49, 51, 51, 59, 66, 70, 78, 85, 90, 94, 98, 103, 105, 110, 117, 119, 121, 128, 129, 131, 132, 134, 138, 139, 147, 152, 153, 180, 191, 202, 206, 207, 263, 263, 273, 283, 286, 293], "ζ = 1/2*": [31, 36, 41, 50, 55, 55, 63, 70, 74, 77, 77, 80, 84, 91, 94, 100, 104, 107, 111, 116, 117, 121, 122, 130, 134, 134, 141, 147, 156, 158, 159, 178, 189, 190, 204, 204, 268, 269, 279, 280, 283, 290], "ζ = 1": [34, 34, 41, 52, 59, 62, 67, 68, 74, 74, 78, 82, 88, 89, 97, 99, 107, 108, 111, 119, 121, 122, 126, 129, 140, 140, 141, 141, 144, 158, 160, 178, 183, 187, 203, 204, 275, 276, 276, 284, 287, 288]}}, "density_of_states": {"bin_width_cm-1": 20, "percent_of_modes": [0, 6, 9, 11, 9, 14, 14, 8, 4, 5, 5, 0, 0, 7, 7]}, "mean_frequency_cm-1": 135, "mean_frequency_by_element_cm-1": {"Sr": 103, "Ge": 205, "Se": 133}, "debye_temperature_of_the_mean_frequency_K": 258, "widest_gap_cm-1": 55, "branch_groups": [{"branches": 36, "range_cm-1": [0, 207], "kinetic_energy_percent": {"Se": 60, "Sr": 33}}, {"branches": 6, "range_cm-1": [262, 293], "kinetic_energy_percent": {"Ge": 62, "Se": 37}}], "zero_point_energy_meV_per_atom": 25.1, "vibrational_free_energy_meV_per_atom": {"50 K": 24, "100 K": 18, "200 K": -7, "298 K": -44, "600 K": -200, "1000 K": -466}, "vibrational_entropy_J_per_K_mol_atoms": {"50 K": 6.6, "100 K": 16.6, "200 K": 31.0, "298 K": 40.3, "600 K": 57.3, "1000 K": 70.0}, "isochoric_heat_capacity_J_per_K_mol_atoms": {"50 K": 10.6, "100 K": 18.1, "200 K": 22.7, "298 K": 23.9, "600 K": 24.7, "1000 K": 24.8}, "isochoric_specific_heat_at_298_K_J_per_g_K": 0.296, "mean_on_site_force_constant_N_per_m": {"Sr": 66, "Ge": 219, "Se": 103}, "rms_displacement_along_one_axis_at_298_K_Å": {"Sr": 0.139, "Ge": 0.103, "Se": 0.118}, "rms_displacement_along_one_axis_at_0_K_Å": {"Sr": 0.05, "Ge": 0.042, "Se": 0.047}, "rms_displacement_by_axis_at_298_K_Å": {"Sr": {"a": 0.151, "b": 0.129, "c": 0.135}, "Ge": {"a": 0.101, "b": 0.108, "c": 0.099}, "Se": {"a": 0.117, "b": 0.121, "c": 0.115}}}, "structure": {"cell": {"a": 10.277, "b": 10.537, "c": 7.426}, "sites": [["Sr", "4a", 0, 0, 0], ["Sr", "4b", 0.25, 0.1921, 0.4456], ["Ge", "4b", 0.25, 0.2749, 0.9635], ["Se", "4b", 0.25, 0.0763, 0.8119], ["Se", "4b", 0.25, 0.4312, 0.7342], ["Se", "8c", 0.0605, 0.2828, 0.1435]], "relaxed_in": "r²SCAN+rVV10", "starting_structure": "a measured one from the Crystallography Open Database"}, "ground_state": {"method": "r²SCAN+rVV10", "program": "dft", "energy_above_hull_meV_per_atom": 0, "magnetic_order": "none"}, "notes_on_the_results": {"notes": ["For the interpolation, each force constant, apart from the dipoles' part, which is summed by Ewald's method, is shared among its pair's periodic images, with weights that fall as the seventh power of their distance, and the shares are then adjusted to meet Born and Huang's conditions of rotational invariance and zero stress. That leaves the modes at the superlattice's own wavevectors as they were calculated.", "The zone's boundary is listed only where a wave doubles the cell. The softest mode there has 65% of its kinetic energy on Sr and 35% on Se. Sr moves furthest.", "The dispersion's lines are in the reciprocal axes of the conventional cell, and run from Γ up to the wave that doubles the primitive cell. A point with * is interpolated, which is least sure for the lowest branches, and can make a real mode imaginary, or an imaginary one real. At ζ = 0 the longitudinal modes have their shift for that direction."]}, "run_times": {"this_property": ["r²SCAN+rVV10 single point, 108 runs: from 22 s (14 atoms, 128 k-points) to 99 s (28 atoms, 64 k-points) on 16 vCPUs (AMD EPYC), summing to 1.9 h.", "r²SCAN DFPT permittivity and Born charges with their ground state (14 atoms, 48 k-points, further k-points of its own for the field's response): 40 s on 16 vCPUs (AMD EPYC).", "phonopy, phonon spectrum and thermal properties from given force constants (14 atoms): 4 s on 4 vCPUs (AMD EPYC).", "phonopy, phonon spectrum and thermal properties from given force constants (14 atoms): 7 s on 1 vCPU (Intel Xeon).", "phonopy, phonon density of states from given force constants (14 atoms): 2 s on 1 vCPU (Intel Xeon).", "phonopy, phonon dispersion from given force constants (14 atoms): 1 s on 1 vCPU (Intel Xeon).", "Together these used 30 vCPU-hours."]}}